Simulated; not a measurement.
{"formula": "V2Te2O9", "space_group": "Fdd2", "property": "surface energy and band edges", "of": {"face": "(1 3 1)", "terminations": ["O, with O at 0.66 Å and TeO at 0.92 Å beneath it as cut", "O, with V at 0.13 Å and TeO2 at 0.33 Å beneath it as cut"]}, "method": {"name": "r²SCAN on a slab", "program": "dft"}, "notes": ["The cut breaks 6.3 V–O (1.75 to 2.34 Å) and 2.5 Te–O (1.87 Å) bonds per nm², for the two new faces together.", "The slab's two sides differ, so its energy and stress are their means, and any pair of numbers is in the order of the terminations.", "The slab is bare and stoichiometric. A learned potential (PET-OMat) chose its cut.", "The values leave out spin–orbit coupling.", "The remaining notes are on the crystal's structure and ground state.", "In our tests on thirteen oxides of pentavalent V, the gap in r²SCAN was from 13% narrower than the measured one to 30% wider, and more often wider."], "caution": "Some of these results are doubtful; see the notes after them.", "structure": {"cell": {"a": 6.82, "b": 28.246, "c": 7.191}, "sites": [["V", "16b", 0.0518, 0.1594, 0], ["Te", "16b", 0.0668, 0.2024, 0.4535], ["O", "8a", 0, 0, 0.1203], ["O", "16b", 0.0036, 0.0961, 0.2053], ["O", "16b", 0.0221, 0.3055, 0.7089], ["O", "16b", 0.035, 0.108, 0.8248], ["O", "16b", 0.1053, 0.2022, 0.8634]], "relaxed_in": "r²SCAN", "starting_structure": "a measured one from the Crystallography Open Database", "slab": {"atoms": 130, "thickness_A": 21.9, "surface_cell": {"a": 4.96, "b": 16.09, "gamma": 97.4}}}, "values": {"mean_surface_energy_J_per_m2": null, "ionisation_energy_eV": null, "electron_affinity_eV": null}, "ground_state": {"method": "r²SCAN", "program": "dft", "energy_above_hull_meV_per_atom": 0, "magnetic_order": "none"}, "notes_on_the_results": {"notes": ["As cut, the slab has an electric field inside, from a polar cut or from charge that passes between its sides, and it wasn't relaxed. Another termination of this face needn't have one. Such a field tilts a slab's levels, and makes its energy depend on its thickness. So its figures are unreliable, and none is given as a value."], "on_the_method": {"known_error": "None applies, since it gives no value."}}, "run_times": {"this_property": ["The learned potential PET-OMat, first guess at the structure, which DFT may not use (26 atoms): 11 s on 4 vCPUs (Intel Xeon).", "The learned potential PET-OMat, screening and relaxations of candidate slabs, 6 runs: from 2.8 min (at most 128 atoms, 1 face) to 14 min (at most 128 atoms, 12 faces) on 16 vCPUs, summing to 34 min.", "r²SCAN relaxation in a fixed cell (26 atoms, 16 k-points, cell with vacuum, 8 steps): 36 s on 4 vCPUs (Intel Xeon 6975P-C).", "r²SCAN relaxation in a fixed cell, 3 runs (cell with vacuum, 10 steps): from 42 s (52 atoms, 16 k-points) to 3.7 min (156 atoms, 6 k-points) on 16 vCPUs (AMD EPYC), summing to 5.7 min.", "r²SCAN single point, 7 runs (26 atoms): from 18 s (50 k-points) to 90 s (60 k-points) on 4 vCPUs, summing to 5.6 min.", "r²SCAN single point, 19 runs: from 17 s (104 atoms, 2 k-points, cell with vacuum) to 13 min (130 atoms, 44 k-points, cell with vacuum) on 16 vCPUs, summing to 76 min.", "r²SCAN single point with band energies, 2 runs (cell with vacuum): 53 s (52 atoms, 25 k-points, bands at 38 k-points) and 6.3 min (156 atoms, 6 k-points, bands at 14 k-points) on 16 vCPUs.", "r²SCAN single point with band energies (26 atoms, 25 k-points, bands at 1 k-point): 22 s on 4 vCPUs (Intel Xeon).", "HSE06 single point with band energies (26 atoms, 25 k-points, bands at 1 k-point): 25 s on 16 vCPUs (AMD EPYC).", "HSE06 single point, 2 runs (cell with vacuum): 20 s (26 atoms, 9 k-points) and 1.9 min (104 atoms, 2 k-points) on 16 vCPUs (AMD EPYC).", "Together these used 34 vCPU-hours.", "These runs were for 8 cuts of its faces together."]}}